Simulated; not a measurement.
{"formula": "BiNi2Te2", "space_group": "P6_3/mmc", "property": "electric field gradients and quadrupole couplings", "method": {"name": "r²SCAN+rVV10", "program": "dft", "known_error": "In our tests on 74 crystals, 83 quadrupole couplings of various elements lay typically 10% from the measured ones, and within 25% four times in five, though small ones can be far off."}, "notes": ["The gradients are for atoms at rest. Vzz is the tensor's principal value of largest size. A coupling is the size of eQVzz/h, for the isotope's tabulated quadrupole moment Q (Stone, IAEA, INDC(NDS)-0833, 2021, and for Bi arXiv:2503.19488). The gradients are calculated with harder PAW data than usual, which can change the gradients at elements other than Bi by about a tenth.", "Spin–orbit coupling is left out, which can move the gradients at and beside Bi and Te. In our tests it moved some heavy elements' by next to nothing, and Bi's in Bi₂Se₃ by over half."], "caution": "Some of these results are doubtful; see the notes after them.", "structure": {"cell": {"a": 3.965, "c": 15.99}, "sites": [["Bi", "2c", "1/3", "2/3", 0.25], ["Ni", "4e", 0, 0, 0.1617], ["Te", "4f", "1/3", "2/3", 0.5906]], "relaxed_in": "r²SCAN+rVV10", "starting_structure": "a calculated one, made by putting other elements into a structure from the Materials Project or the Crystallography Open Database and relaxing it with the learned potential PET-OMat"}, "values": {"sites": {"Bi": {"Vzz_1e21_V_per_m2": 39.4, "asymmetry": 0.0, "Vzz_axis": "along c", "isotope": "209Bi", "quadrupole_coupling_size_MHz": 402, "highest_NQR_line_MHz": 67.0}, "Ni": {"Vzz_1e21_V_per_m2": null}, "Te": {"Vzz_1e21_V_per_m2": 0.04, "asymmetry": 0.0}}}, "ground_state": {"method": "r²SCAN+rVV10", "program": "dft", "energy_above_hull_meV_per_atom": 10, "magnetic_order": "none"}, "notes_on_the_results": {"notes": ["In 10²¹ V/m², Vzz comes out as +0.1 (asymmetry 0.00) at Ni. That isn't given as a value, since it changes much with the k-points.", "By Löwdin's projections, Bi's p orbital along the axis of Vzz holds 0.98 electrons, and the two across it 1.14 each on average. These counts move charge from anions to cations, so they compare only between sites with like neighbours, and to about 0.03 electron. In our tests an imbalance of under 0.2 electron followed the gradient poorly.", "At Te, a coarser mesh of k-points may change the gradient by up to a quarter, or by 0.04 × 10²¹ V/m² where it is small."]}, "run_times": {"this_property": ["r²SCAN+rVV10 single point with electric field gradients, 2 runs (10 atoms, 800 eV cutoff): 31 s (1,024 k-points) and 54 s (2,646 k-points) on 16 vCPUs (AMD EPYC).", "r²SCAN+rVV10 single point (10 atoms, 588 k-points): 43 s on 4 vCPUs (AMD EPYC).", "Together these used 26 vCPU-minutes."]}}